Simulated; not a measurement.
{"formula": "Fe2Si3", "space_group": "P-4c2", "property": "magnetic ground state among collinear orders", "method": {"name": "r²SCAN", "program": "dft", "known_error": "On insulators without a U in our tests, it told rightly whether a magnet has a net moment or is an antiferromagnet in 124 of 135, missed measured ordered moments by 0.4 μB on average, and gave an order to 9 of 22 that really have none. Its competing phases and elements may have used any of our builds. Put on one zero, their energies agreed within 0.13 meV per atom in nine of ten, but about one magnetic run in fifty ended in another state."}, "notes": ["The moments are spins alone, and a site's is that within a sphere whose radius is about 0.4 of its atom's shortest bond.", "A label such as Fe1 counts that element's sites, in the structure's order.", "r²SCAN puts the magnetic metals Cr, Fe and Co too low in energy beside many of their compounds, so one that has been made can seem unstable, most of all where that element is among its competing phases."], "caution": "Some of these results are doubtful; see the notes after them.", "structure": {"cell": {"a": 5.286, "c": 8.384}, "sites": [["Fe", "2a", 0, 0, 0.25], ["Fe", "2d", 0.5, 0.5, 0], ["Fe", "4i", 0, 0.5, 0.1289], ["Si", "4e", 0.3252, 0.3252, 0.25], ["Si", "8j", 0.1474, 0.2912, 0.9098]], "relaxed_in": "r²SCAN", "starting_structure": "a guess, made by putting other elements into a known structure and scaling its cell"}, "values": {"magnetic_order": "ferrimagnetic", "kind_of_order_is_decided_in_this_method": true, "net_moment_μB_per_formula_unit": 0.0, "site_moments_μB": {"Fe1": 0.38, "Fe2": 0.56, "Fe3": -0.47}}, "ground_state": {"method": "r²SCAN", "program": "dft", "energy_above_hull_meV_per_atom": 106}, "notes_on_the_results": {"notes": ["Another structure of this formula, one built by analogy with a form of Ru₂Si₃, in space group Pbcn, lies 26 meV per atom below the crystal.", "Spins are opposed in all of the Fe1–Fe3 pairs at 2.83 Å and in all of the Fe2–Fe3 pairs at 2.86 Å.", "This is the lowest state found from eight collinear starts. With the two compared states relaxed and with the full k-points, this state lies 1.5 meV per Fe below the state without moments.", "Calculated moments can open a gap as narrow as this crystal's in one that is really a metal, as r²SCAN's do in TaSe₂, though a real gap may also be wider."]}}